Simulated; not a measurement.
{"formula": "Bi2NiMnO6", "space_group": "C2/c", "property": "magnetic ordering temperature, exchange couplings and magnons", "method": {"name": "r²SCAN+U (U = 2.4 eV on Ni and 1.7 eV on Mn) fit to collinear orders' energies, with a classical Monte Carlo", "program": "The DFT code and UppASD 6.0.2", "known_error": "On oxides and fluorides with a U it was mostly too low, and came within a quarter of the measured ordering temperature for 7 of 9 in our first test but only 1 of 11 in a second, where it gave 0.1 to 2 times the measured one, and it was far too high for a ferromagnetic iodide."}, "notes": ["The couplings are from the energies of collinear orders, with the relaxed crystal held. 23 runs were made, in cells of up to 40 atoms. The k-meshes have 24 to 48 points.", "The Curie–Weiss temperature is much rougher than an ordering temperature, and can have the wrong sign where couplings compete.", "A coupling's neighbours are the number of such pairs that an atom of its first site has, on average.", "With a U the couplings and magnons may still be too strong. Classical spins order too low, which can hide that in the temperature.", "The values leave out spin–orbit coupling.", "The remaining notes are on the crystal's structure and ground state.", "In our tests on oxides, the gap in r²SCAN with a U missed measured ones by 0.5 eV on average, and was about as often too wide as too narrow.", "r²SCAN+U can choose the wrong magnetic order, or give one to a crystal that really has none."], "caution": "Some of these results are doubtful; see the notes after them.", "structure": {"cell": {"a": 9.479, "b": 5.432, "c": 9.583, "beta": 107.8}, "sites": [["Bi", "8f", 0.1324, 0.2206, 0.6248], ["Ni", "4e", 0, 0.2379, 0.25], ["Mn", "4c", 0.25, 0.25, 0], ["O", "8f", 0.0912, 0.1938, 0.0819], ["O", "8f", 0.1512, 0.0382, 0.8426], ["O", "8f", 0.1604, 0.4648, 0.3862]], "relaxed_in": "r²SCAN+U (U = 2.4 eV on Ni and 1.7 eV on Mn)", "starting_structure": "a calculated one from the Materials Project"}, "values": {"curie_temperature_K": 154, "mean_field_temperature_K": 227, "curie_weiss_temperature_K": 202, "model_keeps_the_order": true, "magnon_bandwidth_meV": 104, "spin_wave_stiffness_meV_Å2": 98, "exchange_stiffness_pJ_per_m": 1.7, "mean_spins_with_what_they_induce_μB": {"Ni": 2.0, "Mn": 3.0}, "chief_couplings": [{"pair": "Ni–Mn", "distance_Å": 3.86, "neighbours": 4, "J_meV": 8.6}, {"pair": "Ni–Mn", "distance_Å": 3.95, "neighbours": 2, "J_meV": 14.1}, {"pair": "Mn–Mn", "distance_Å": 5.62, "neighbours": 2, "J_meV": -2.7}, {"pair": "Mn–Mn", "distance_Å": 7.7, "neighbours": 2, "J_meV": -1.3}]}, "measured": ["Measured on Bi2NiMnO6 (C2): Curie temperature 140 K (bulk).", "Measured on Bi2NiMnO6 (B-site ordered double perovskite): Curie temperature 140 K.", "Measured on Bi2NiMnO6 (C2): Curie temperature 140 K (by SQUID magnetometry, on a polycrystal).", "Measured on Bi2NiMnO6 (C2): Curie-Weiss temperature 140 K (roughly, from the magnetic susceptibility, on a polycrystal).", "Measured on Bi2NiMnO6 (monoclinic double perovskite, C2): Curie-Weiss temperature 140 K (ceramic, approximate, at 10 kOe)."], "ground_state": {"method": "r²SCAN+U", "program": "dft", "energy_above_hull_meV_per_atom": 15, "magnetic_order": "ferromagnetic"}, "notes_on_the_results": {"notes": ["They are fitted to E = −Σ J e·e over pairs of unit vectors, so a positive J favours parallel spins. There are 16 couplings, out to 7.7 Å, which take in those of longer bonds. Of the couplings, 11 are too small to tell from none, and taken as none. The fit has no separate term for 2 bonds within that reach. The fit misses the energies by 1.1 meV per spin, where those energies span 63 meV per spin. With only 7 of the couplings it misses by 2.0, so the others may be standing in for something else, and the results are rough.", "All of one atom's couplings add up to: Ni +62.5, Mn +54.7 meV.", "In the model this order is stable against every small turn, so no spiral, canting or other order lies lower.", "The magnons are from linear spin-wave theory without anisotropy. Their stiffness is the geometric mean of three principal values that run from 60 to 140 meV Å².", "With the same couplings, quantum spins that all had one S would have mean-field and Curie–Weiss temperatures (S + 1)/S times as large as these classical ones. But the model's moments differ in size, and if the real spins do too, no such factor holds.", "The remaining notes are on the crystal's structure and ground state.", "The crystal's relaxation began in space group C2 with 20 atoms in the primitive cell, and ended within 0.03 Å of the higher symmetry of space group C2/c.", "The gap depends on the magnetic order: on the k-points of the final runs in r²SCAN+U, an order with opposed spins at +13.3 meV per Ni or Mn atom has a gap about 0.3 eV wider than the given order's."]}, "run_times": {"this_property": ["r²SCAN+U single point, 2 runs (20 atoms, 48 k-points, spin-polarised): 96 to 98 s each on 4 vCPUs (Intel Xeon).", "r²SCAN+U single point, 21 runs (spin-polarised): from 18 s to 92 s (both of those: 40 atoms, 24 k-points) on 16 vCPUs (AMD EPYC), summing to 16 min.", "UppASD, classical Heisenberg Monte Carlo temperature scan with the model's ground state and spin waves (4 spins and 16 couplings per cell, supercells of some thousands of spins): 15 s on 16 vCPUs (Intel Xeon).", "Together these used 4.6 vCPU-hours."]}}